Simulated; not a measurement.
{"formula": "PdAuF5", "space_group": "C2/c", "property": "relaxed structure and formation energy", "method": {"name": "r²SCAN", "program": "dft", "known_error": "On oxides and halides in our tests, it missed measured formation enthalpies by 0.07 eV per atom and volumes by 1% on average. Its competing phases and elements may have used any of our builds. Put on one zero, their energies agreed within 0.13 meV per atom in nine of ten, but about one magnetic run in fifty ended in another state."}, "notes": ["A learned potential took the relaxation's first steps, and DFT finished it. No distortion of lower symmetry was looked for, except any that an order of spins or orbitals brings, so the crystal may be unstable against one.", "The values with spin–orbit coupling rest on a further run, with no atom moved and the spins started along c. All the others leave it out.", "In our tests the cohesive energies of 22 transition metals missed by 0.4 eV per atom on average, and a compound carries its elements' errors in proportion.", "A label such as F1 counts that element's sites, in the structure's order.", "The formation energy is relative to fcc Pd (ferromagnetic in r²SCAN, unlike the real metal; the moments lower that metal by about 10 meV per Pd atom), fcc Au and F₂ molecules.", "Our list of phases has no other structure of this formula, so none was compared.", "Its gap is called direct or indirect in the zone of the magnetic cell, which is twice as large as the crystal's primitive cell and folds its bands.", "Its band edges weren't searched for again with spin–orbit coupling, so its gap with that may be too wide. Its two gaps alone don't show whether spin–orbit coupling has inverted the bands.", "With spin–orbit coupling a gap in r²SCAN is usually too narrow, unless the bands are inverted, so it needn't be nearer the real one than the gap without.", "r²SCAN can choose the wrong magnetic order, or give one to a crystal that really has none."], "caution": "Some of these results are doubtful; see the notes after them.", "structure": {"cell": {"a": 6.106, "b": 9.678, "c": 7.62, "beta": 102.6}, "sites": [["Pd", "4a", 0, 0, 0], ["Au", "4e", 0, 0.3608, 0.25], ["F", "4e", 0, 0.925, 0.25], ["F", "8f", 0.0597, 0.1972, 0.4288], ["F", "8f", 0.1737, 0.4792, 0.9238]], "relaxed_in": "r²SCAN", "before_relaxation": {"source": "a calculated one from the Alexandria database", "space_group": "C2/c", "cell": {"a": 6.234, "b": 9.758, "c": 7.895, "beta": 103.48}, "sites": [["Pd", "4a", 0, 0, 0], ["Au", "4e", 0, 0.3596, 0.25], ["F", "4e", 0, 0.9345, 0.25], ["F", "8f", 0.0567, 0.1978, 0.4275], ["F", "8f", 0.171, 0.4821, 0.9216]]}}, "values": {"formation_energy_eV_per_atom": -1.2, "energy_above_hull_meV_per_atom": 109, "cohesive_energy_eV_per_atom": 2.9, "band_gap_eV": 0.31, "gap_is_direct": false, "least_direct_gap_eV": 0.42, "density_g_per_cm3": 6.02, "volume_Å3_per_atom": 15.69, "magnetic_order": "antiferromagnetic", "kind_of_order_is_decided_in_this_method": true, "net_moment_μB_per_formula_unit": 0.0, "formation_energy_with_spin_orbit_eV_per_atom": -1.206, "band_gap_with_spin_orbit_eV": 0.2, "dimensions_of_bonding": 3, "is_polar": false, "nearest_neighbours_Å": {"Pd–F": 1.96, "Au–F": 2.07}, "neighbours": {"Pd": "6 F (2 at 1.96 and 4 at 2.04 Å) [PdF₆ octahedron, angles 87 to 93°]", "Au": "4 F (2 at 2.07 and 2 at 2.16 Å) [AuF₄, with angles of 80, 88, 99 and 161°]", "F1": "2 Pd at 2.04 Å (138° apart)", "F2": "1 Pd at 2.04 Å and 1 Au at 2.07 Å (Pd–F–Au 151°)", "F3": "1 Pd at 1.96 Å and 1 Au at 2.16 Å (Pd–F–Au 116°)"}, "shortest_distances_of_other_pairs_Å": {"Pd–Au": 3.5, "Pd–Pd": 3.81}, "lowest_mixture_of_other_formulas": [{"formula": "PdAu2F8", "space_group": "P2_1/c", "share_of_atoms": 0.629, "formation_energy_eV_per_atom": -1.274, "structure_is_from": "the Materials Project"}, {"formula": "PdF3", "space_group": "R-3", "share_of_atoms": 0.343, "formation_energy_eV_per_atom": -1.483, "structure_is_from": "our own calculations"}, {"formula": "Au", "share_of_atoms": 0.029}], "energy_above_that_mixture_meV_per_atom": 109}, "notes_on_the_results": {"notes": ["The hull is built from a list of measured and predicted phases of these elements, in the same method. Most of those were relaxed by a learned potential and then loosely by DFT, which in a few left the potential's cell as it was. Where a further search of such a phase's structure and magnetic order ended lower and lowers the hull, that result counts.", "Through its 6 F, Pd shares corners with 2 Pd (Pd–F–Pd 138°) and 4 Au. Through its 4 F, Au shares corners with 4 Pd.", "Without a U, the gap in r²SCAN of a compound with moments on an open d shell can be several times too narrow."]}, "run_times": {"relaxation_and_ground_state": ["The learned potential PET-MAD, first guess at the structure, which DFT may not use (14 atoms): 18 s on 4 vCPUs (AMD EPYC).", "r²SCAN single point, 2 runs (14 atoms, spin-polarised): 41 s (45 k-points) and 52 s (63 k-points, light settings) on 4 vCPUs (AMD EPYC).", "r²SCAN single point, 6 runs (spin-polarised, light settings): from 21 s (14 atoms, 63 k-points) to 2.5 min (28 atoms, 32 k-points) on 16 vCPUs (AMD EPYC), summing to 5.7 min.", "r²SCAN relaxation, 2 runs (spin-polarised): 34 s (14 atoms, 192 k-points, 8 steps) and 44 s (28 atoms, 80 k-points, 6 steps) on 16 vCPUs (AMD EPYC).", "r²SCAN single point, 5 runs (spin-polarised): from 9 s (28 atoms, 36 k-points, light settings) to 24 s (28 atoms, 80 k-points) on 16 vCPUs (AMD EPYC), summing to 70 s.", "r²SCAN single point, 5 runs (14 atoms, light settings): from 10 s (63 k-points) to 16 s (64 k-points, spin-polarised) on 4 vCPUs (AMD EPYC), summing to 72 s.", "r²SCAN single point with band energies, 4 runs (28 atoms, spin-polarised): from 10 s (36 k-points, bands at 14 k-points) to 61 s (80 k-points, bands at 124 k-points) on 16 vCPUs (AMD EPYC), summing to 2.0 min.", "r²SCAN+SOC single point with band energies (28 atoms, 36 k-points, bands at 14 k-points): 72 s on 16 vCPUs (AMD EPYC).", "Together these used 3.2 vCPU-hours."]}}